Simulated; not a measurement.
{"series": "Ions by the loss of Cl from SiCl2X2, in the gas", "what_changes": "the ligand X", "about": "These values are gathered from the members' own records, and the series may have further members that aren't given here. A pair of members is compared in the methods that have both. The methods disagree on it if two put it in opposite orders, each by more than any stated margin, and it's otherwise too close to tell if one is within that margin. Signs are counted likewise. A percentage is null where the mean size is within the margin. Agreement between methods doesn't show that they're right.", "quantities": [{"quantity": "the threshold at 0 K of dissociative attachment, with the electron on what is lost, in eV", "methods_and_checks": ["A threshold is the least energy that an electron has to bring for the parts at rest, with no barrier or resonance calculated, and a negative one means that the step gives out energy. Single points in PySCF, in a triple-zeta basis with diffuse functions (quadruple zeta for CCSD(T)), on ωB97X-D3(BJ) structures, with a shared spin–orbit shift and, unless the value is vertical, zero-point energy. A member may never have been made. Each ion has the lowest form that any start reached. Other isomers weren't searched for, and may lie lower. Thresholds of attachment aren't checked against measurements."], "members": [{"member": "e⁻ + SiH2Cl2 → SiH2Cl + Cl⁻ (X = H)", "ωB97M-V": 1.19, "PBE0-D3(BJ)": 1.1, "r²SCAN-D4": 1.04, "B2GP-PLYP-D3(BJ)": 1.14, "CCSD(T)": 1.19}, {"member": "e⁻ + SiMe2Cl2 → SiMe2Cl + Cl⁻ (X = Me)", "ωB97M-V": 1.44, "PBE0-D3(BJ)": 1.31, "r²SCAN-D4": 1.25, "B2GP-PLYP-D3(BJ)": 1.36, "CCSD(T)": 1.41}, {"member": "e⁻ + SiEt2Cl2 → SiEt2Cl + Cl⁻ (X = Et)", "ωB97M-V": 1.47, "PBE0-D3(BJ)": 1.33, "r²SCAN-D4": 1.27, "B2GP-PLYP-D3(BJ)": 1.39, "CCSD(T)": 1.43}, {"member": "e⁻ + SiF2Cl2 → SiF2Cl + Cl⁻ (X = F)", "ωB97M-V": 1.41, "PBE0-D3(BJ)": 1.28, "r²SCAN-D4": 1.24, "B2GP-PLYP-D3(BJ)": 1.33, "CCSD(T)": 1.42}, {"member": "e⁻ + SiCl2Br2 → SiClBr2 + Cl⁻ (X = Br)", "ωB97M-V": 1.03, "PBE0-D3(BJ)": 0.91, "r²SCAN-D4": 0.84, "B2GP-PLYP-D3(BJ)": 0.97, "CCSD(T)": 1.03}, {"member": "e⁻ + SiCl2I2 → SiClI2 + Cl⁻ (X = I)", "ωB97M-V": 0.89, "PBE0-D3(BJ)": 0.78, "r²SCAN-D4": 0.7, "B2GP-PLYP-D3(BJ)": 0.82, "CCSD(T)": 0.87}, {"member": "e⁻ + SiCl2(NH2)2 → SiCl(NH2)2 + Cl⁻ (X = NH2, amido)", "ωB97M-V": 1.45, "PBE0-D3(BJ)": 1.31, "r²SCAN-D4": 1.24, "B2GP-PLYP-D3(BJ)": 1.37, "CCSD(T)": 1.43}, {"member": "e⁻ + SiCl2(NMe2)2 → SiCl(NMe2)2 + Cl⁻ (X = NMe2, dimethylamido)", "ωB97M-V": 1.44, "PBE0-D3(BJ)": 1.29, "r²SCAN-D4": 1.2, "B2GP-PLYP-D3(BJ)": 1.36, "CCSD(T)": 1.41}, {"member": "e⁻ + SiCl2(OH)2 → SiCl(OH)2 + Cl⁻ (X = OH, hydroxo)", "ωB97M-V": 1.41, "PBE0-D3(BJ)": 1.29, "r²SCAN-D4": 1.22, "B2GP-PLYP-D3(BJ)": 1.34, "CCSD(T)": 1.41}], "agreement": {"margin": 0.05, "all methods": {"on_each_member's_sign": {"agree": 9, "disagree": 0}, "on_each_pair's_order": {"agree": 21, "disagree": 0, "too_close_to_tell": 15}}, "PBE0-D3(BJ) against ωB97M-V": {"on_each_member's_sign": {"agree": 9, "disagree": 0}, "on_each_pair's_order": {"agree": 21, "disagree": 0, "too_close_to_tell": 15}, "mean_difference": -0.126, "mean_absolute_difference_as_percent_of_the_mean_size": 9.6, "mean_absolute_difference_in_changes_between_members_as_percent_of_their_mean_size": 9.2}, "r²SCAN-D4 against ωB97M-V": {"on_each_member's_sign": {"agree": 9, "disagree": 0}, "on_each_pair's_order": {"agree": 21, "disagree": 0, "too_close_to_tell": 15}, "mean_difference": -0.192, "mean_absolute_difference_as_percent_of_the_mean_size": 14.7, "mean_absolute_difference_in_changes_between_members_as_percent_of_their_mean_size": 12.2}, "B2GP-PLYP-D3(BJ) against ωB97M-V": {"on_each_member's_sign": {"agree": 9, "disagree": 0}, "on_each_pair's_order": {"agree": 22, "disagree": 0, "too_close_to_tell": 14}, "mean_difference": -0.0722, "mean_absolute_difference_as_percent_of_the_mean_size": 5.5, "mean_absolute_difference_in_changes_between_members_as_percent_of_their_mean_size": 5.1}, "CCSD(T) against ωB97M-V": {"on_each_member's_sign": {"agree": 9, "disagree": 0}, "on_each_pair's_order": {"agree": 21, "disagree": 0, "too_close_to_tell": 15}, "mean_difference": -0.0144, "mean_absolute_difference_as_percent_of_the_mean_size": 1.3, "mean_absolute_difference_in_changes_between_members_as_percent_of_their_mean_size": 9.0}}}, {"quantity": "the threshold at 0 K of dissociative ionisation, in eV", "methods_and_checks": ["A threshold is the least energy that an electron has to bring for the parts at rest, with no barrier or resonance calculated, and a negative one means that the step gives out energy. Single points in PySCF, in a triple-zeta basis with diffuse functions (quadruple zeta for CCSD(T)), on ωB97X-D3(BJ) structures, with a shared spin–orbit shift and, unless the value is vertical, zero-point energy. A member may never have been made. Each ion has the lowest form that any start reached. Other isomers weren't searched for, and may lie lower. The check that follows covers only the members that are marked as within it. On 16 measured thresholds of dissociative ionisation (of halomethanes, three hydrides and three carbonyls), ωB97M-V is off by a mean of 0.25 eV (2.1%), which passes the limit of 3% that was set beforehand, as do its trends."], "members": [{"member": "e⁻ + SiH2Cl2 → SiH2Cl⁺ + Cl + 2 e⁻ (X = H)", "ωB97M-V": 12.53, "PBE0-D3(BJ)": 12.59, "r²SCAN-D4": 12.65, "B2GP-PLYP-D3(BJ)": 12.47, "CCSD(T)": 12.56}, {"member": "e⁻ + SiMe2Cl2 → SiMe2Cl⁺ + Cl + 2 e⁻ (X = Me)", "ωB97M-V": 11.59, "PBE0-D3(BJ)": 11.58, "r²SCAN-D4": 11.63, "B2GP-PLYP-D3(BJ)": 11.54, "CCSD(T)": 11.66}, {"member": "e⁻ + SiEt2Cl2 → SiEt2Cl⁺ + Cl + 2 e⁻ (X = Et)", "ωB97M-V": 11.44, "PBE0-D3(BJ)": 11.41, "r²SCAN-D4": 11.45, "B2GP-PLYP-D3(BJ)": 11.39, "CCSD(T)": 11.51}, {"member": "e⁻ + SiF2Cl2 → SiF2Cl⁺ + Cl + 2 e⁻ (X = F)", "ωB97M-V": 13.44, "PBE0-D3(BJ)": 13.47, "r²SCAN-D4": 13.5, "B2GP-PLYP-D3(BJ)": 13.38, "CCSD(T)": 13.46}, {"member": "e⁻ + SiCl2Br2 → SiClBr2⁺ + Cl + 2 e⁻ (X = Br)", "ωB97M-V": 12.22, "PBE0-D3(BJ)": 12.2, "r²SCAN-D4": 12.2, "B2GP-PLYP-D3(BJ)": 12.12, "CCSD(T)": 12.21}, {"member": "e⁻ + SiCl2I2 → SiClI2⁺ + Cl + 2 e⁻ (X = I)", "ωB97M-V": 11.84, "PBE0-D3(BJ)": 11.77, "r²SCAN-D4": 11.76, "B2GP-PLYP-D3(BJ)": 11.68, "CCSD(T)": 11.76}, {"member": "e⁻ + SiCl2(NH2)2 → SiCl(NH2)2⁺ + Cl + 2 e⁻ (X = NH2, amido)", "ωB97M-V": 11.09, "PBE0-D3(BJ)": 11.09, "r²SCAN-D4": 11.11, "B2GP-PLYP-D3(BJ)": 11.01, "CCSD(T)": 11.11}, {"member": "e⁻ + SiCl2(NMe2)2 → SiCl(NMe2)2⁺ + Cl + 2 e⁻ (X = NMe2, dimethylamido)", "ωB97M-V": 10.7, "PBE0-D3(BJ)": 10.68, "r²SCAN-D4": 10.67, "B2GP-PLYP-D3(BJ)": 10.58, "CCSD(T)": 10.66}, {"member": "e⁻ + SiCl2(OH)2 → SiCl(OH)2⁺ + Cl + 2 e⁻ (X = OH, hydroxo)", "ωB97M-V": 12.02, "PBE0-D3(BJ)": 12.05, "r²SCAN-D4": 12.08, "B2GP-PLYP-D3(BJ)": 11.95, "CCSD(T)": 12.06}], "agreement": {"margin": 0.05, "all methods": {"on_each_member's_sign": {"agree": 9, "disagree": 0}, "on_each_pair's_order": {"agree": 36, "disagree": 0}}, "PBE0-D3(BJ) against ωB97M-V": {"on_each_member's_sign": {"agree": 9, "disagree": 0}, "on_each_pair's_order": {"agree": 36, "disagree": 0}, "mean_difference": -0.00333, "mean_absolute_difference_as_percent_of_the_mean_size": 0.3, "mean_absolute_difference_in_changes_between_members_as_percent_of_their_mean_size": 4.7}, "r²SCAN-D4 against ωB97M-V": {"on_each_member's_sign": {"agree": 9, "disagree": 0}, "on_each_pair's_order": {"agree": 36, "disagree": 0}, "mean_difference": 0.02, "mean_absolute_difference_as_percent_of_the_mean_size": 0.4, "mean_absolute_difference_in_changes_between_members_as_percent_of_their_mean_size": 7.3}, "B2GP-PLYP-D3(BJ) against ωB97M-V": {"on_each_member's_sign": {"agree": 9, "disagree": 0}, "on_each_pair's_order": {"agree": 36, "disagree": 0}, "mean_difference": -0.0833, "mean_absolute_difference_as_percent_of_the_mean_size": 0.7, "mean_absolute_difference_in_changes_between_members_as_percent_of_their_mean_size": 4.3}, "CCSD(T) against ωB97M-V": {"on_each_member's_sign": {"agree": 9, "disagree": 0}, "on_each_pair's_order": {"agree": 36, "disagree": 0}, "mean_difference": 0.0133, "mean_absolute_difference_as_percent_of_the_mean_size": 0.4, "mean_absolute_difference_in_changes_between_members_as_percent_of_their_mean_size": 6.0}}}, {"quantity": "the threshold at 0 K of dissociative attachment, with the electron on what remains, in eV", "methods_and_checks": ["A threshold is the least energy that an electron has to bring for the parts at rest, with no barrier or resonance calculated, and a negative one means that the step gives out energy. Single points in PySCF, in a triple-zeta basis with diffuse functions (quadruple zeta for CCSD(T)), on ωB97X-D3(BJ) structures, with a shared spin–orbit shift and, unless the value is vertical, zero-point energy. A member may never have been made. Each ion has the lowest form that any start reached. Other isomers weren't searched for, and may lie lower. Thresholds of attachment aren't checked against measurements."], "members": [{"member": "e⁻ + SiH2Cl2 → SiH2Cl⁻ + Cl (X = H)", "ωB97M-V": 2.85, "PBE0-D3(BJ)": 2.86, "r²SCAN-D4": 2.92, "B2GP-PLYP-D3(BJ)": 2.91, "CCSD(T)": 2.86}, {"member": "e⁻ + SiMe2Cl2 → SiMe2Cl⁻ + Cl (X = Me)", "ωB97M-V": 3.43, "PBE0-D3(BJ)": 3.46, "r²SCAN-D4": 3.52, "B2GP-PLYP-D3(BJ)": 3.44, "CCSD(T)": 3.37}, {"member": "e⁻ + SiEt2Cl2 → SiEt2Cl⁻ + Cl (X = Et)", "ωB97M-V": 3.36, "PBE0-D3(BJ)": 3.4, "r²SCAN-D4": 3.43, "B2GP-PLYP-D3(BJ)": 3.38, "CCSD(T)": 3.3}, {"member": "e⁻ + SiF2Cl2 → SiF2Cl⁻ + Cl (X = F)", "ωB97M-V": 2.22, "PBE0-D3(BJ)": 2.28, "r²SCAN-D4": 2.41, "B2GP-PLYP-D3(BJ)": 2.28, "CCSD(T)": 2.32}, {"member": "e⁻ + SiCl2Br2 → SiClBr2⁻ + Cl (X = Br)", "ωB97M-V": 1.47, "PBE0-D3(BJ)": 1.5, "r²SCAN-D4": 1.57, "B2GP-PLYP-D3(BJ)": 1.49, "CCSD(T)": 1.49}, {"member": "e⁻ + SiCl2I2 → SiClI2⁻ + Cl (X = I)", "ωB97M-V": 1.21, "PBE0-D3(BJ)": 1.25, "r²SCAN-D4": 1.3, "B2GP-PLYP-D3(BJ)": 1.24, "CCSD(T)": 1.23}, {"member": "e⁻ + SiCl2(NH2)2 → SiCl(NH2)2⁻ + Cl (X = NH2, amido)", "ωB97M-V": 3.36, "PBE0-D3(BJ)": 3.41, "r²SCAN-D4": 3.48, "B2GP-PLYP-D3(BJ)": 3.39, "CCSD(T)": 3.36}, {"member": "e⁻ + SiCl2(NMe2)2 → SiCl(NMe2)2⁻ + Cl (X = NMe2, dimethylamido)", "ωB97M-V": 3.28, "PBE0-D3(BJ)": 3.33, "r²SCAN-D4": 3.33, "B2GP-PLYP-D3(BJ)": 3.33, "CCSD(T)": 3.27}, {"member": "e⁻ + SiCl2(OH)2 → SiCl(OH)2⁻ + Cl (X = OH, hydroxo)", "ωB97M-V": 2.84, "PBE0-D3(BJ)": 2.92, "r²SCAN-D4": 3.02, "B2GP-PLYP-D3(BJ)": 2.89, "CCSD(T)": 2.89}], "agreement": {"margin": 0.05, "all methods": {"on_each_member's_sign": {"agree": 9, "disagree": 0}, "on_each_pair's_order": {"agree": 32, "disagree": 0, "too_close_to_tell": 4}}, "PBE0-D3(BJ) against ωB97M-V": {"on_each_member's_sign": {"agree": 9, "disagree": 0}, "on_each_pair's_order": {"agree": 33, "disagree": 0, "too_close_to_tell": 3}, "mean_difference": 0.0433, "mean_absolute_difference_as_percent_of_the_mean_size": 1.6, "mean_absolute_difference_in_changes_between_members_as_percent_of_their_mean_size": 2.4}, "r²SCAN-D4 against ωB97M-V": {"on_each_member's_sign": {"agree": 9, "disagree": 0}, "on_each_pair's_order": {"agree": 33, "disagree": 0, "too_close_to_tell": 3}, "mean_difference": 0.107, "mean_absolute_difference_as_percent_of_the_mean_size": 4.0, "mean_absolute_difference_in_changes_between_members_as_percent_of_their_mean_size": 5.8}, "B2GP-PLYP-D3(BJ) against ωB97M-V": {"on_each_member's_sign": {"agree": 9, "disagree": 0}, "on_each_pair's_order": {"agree": 32, "disagree": 0, "too_close_to_tell": 4}, "mean_difference": 0.0367, "mean_absolute_difference_as_percent_of_the_mean_size": 1.4, "mean_absolute_difference_in_changes_between_members_as_percent_of_their_mean_size": 2.3}, "CCSD(T) against ωB97M-V": {"on_each_member's_sign": {"agree": 9, "disagree": 0}, "on_each_pair's_order": {"agree": 32, "disagree": 0, "too_close_to_tell": 4}, "mean_difference": 0.00778, "mean_absolute_difference_as_percent_of_the_mean_size": 1.4, "mean_absolute_difference_in_changes_between_members_as_percent_of_their_mean_size": 6.1}}}]}